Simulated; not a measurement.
{"formula": "BaPt2", "space_group": "Fd-3m", "property": "electron–phonon coupling and superconductivity", "method": {"name": "Harmonic phonons and their coupling to the electrons by linear response in r²SCAN, without spin–orbit coupling, and then the isotropic Eliashberg equations, with an assumed μ* of 0.13, the conventional value (arXiv:cond-mat/9604124), which we take at the phonons' root mean square energy", "program": "dft", "known_error": "In our tests on 39 superconductors it gave 0.3 to 5.5 times the measured transition temperature, and typically 1.3 times, on 20 its λ was typically 1.5 times the value inferred from experiment, and a few metals that hardly superconduct, or don't, got transitions of up to 12 K."}, "notes": ["The mesh of phonons stands for a supercell 11 Å wide. The electrons' smearing of 0.4 eV, with which the phonons were calculated, can hide a weak charge-density wave. For the sums over the Fermi surface, the phonons and their coupling were interpolated onto a much denser mesh.", "The anisotropic transition temperature is from equations that let the gap vary over the Fermi surface, and follow the density of states away from the Fermi level.", "Spin–orbit coupling is left out, which may matter with Pt.", "A transition temperature of zero means that none was found down to 0.1 K."], "caution": "Some of these results are doubtful; see the notes after them.", "structure": {"origin_choice": 2, "cell": {"a": 7.99}, "sites": [["Ba", "8a", 0.125, 0.125, 0.125], ["Pt", "16d", 0.5, 0.5, 0.5]], "relaxed_in": "r²SCAN", "starting_structure": "a calculated one from the Materials Project"}, "values": {"electron_phonon_coupling_lambda": 0.34, "lambda_by_the_element_that_moves": {"Ba": 0.09, "Pt": 0.25}, "three_lowest_branches_share_of_lambda_percent": 33, "most_strongly_coupled_share_of_the_zone_that_gives_half_of_lambda_percent": 41, "superconducting_temperature_K": 0.0, "superconducting_temperature_at_other_mu_star_K": {"0.10": 0.13, "0.16": 0}, "superconducting_temperature_anisotropic_K": 0.24, "sommerfeld_coefficient_with_phonon_enhancement_mJ_per_K2_per_mol_of_formula_units": 4.1, "states_of_both_spins_at_fermi_level_per_eV_per_atom": 0.43, "plasma_energy_eV": 3.4, "root_mean_square_fermi_speed_1e6_m_per_s": 0.46, "coupling_weighted_logarithmic_mean_phonon_energy_meV": 9.1, "coupling_weighted_root_mean_square_phonon_energy_meV": 10, "lambda_times_mean_square_phonon_energy_meV2": 34, "phonon_energy_below_which_half_of_lambda_lies_meV": 10, "highest_phonon_energy_meV": 20}, "ground_state": {"method": "r²SCAN", "program": "dft", "energy_above_hull_meV_per_atom": 0, "magnetic_order": "none"}, "notes_on_the_results": {"notes": ["The density of states is averaged over much less than 0.1 eV, and a mean over that range differs from it.", "With an eighth of the points on the mesh for the Fermi surface, λ comes out 4% lower. The full mesh's density of states is within 3% of the converged one. The phonons' own mesh wasn't refined."]}, "run_times": {"this_property": ["r²SCAN single point, 2 runs (6 atoms): 7 s (4×4×4 k-mesh) and 8 s (9×9×9 k-mesh) on 4 vCPUs (AMD EPYC).", "r²SCAN relaxation (6 atoms, 7×7×7 k-mesh, 2 steps): 7 s on 4 vCPUs (AMD EPYC).", "r²SCAN DFPT electron–phonon coupling with its ground state, Boltzmann resistivity and Eliashberg equations (6 atoms, 6×6×6 k-mesh, 2×2×2 q-mesh, 16×16×16 fine k- and q-mesh): 10 min on 16 vCPUs (AMD EPYC).", "Together these used 2.7 vCPU-hours."]}}